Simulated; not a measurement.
{"material": "amorphous SiO₂/largely crystalline HfO₂ with an oxide layer of 75% Zr and 25% Y", "family": "dipole layers between amorphous silica and largely crystalline hafnia", "design": {"dopant": "Y", "codopant": "Zr", "share": 75}, "added_cations_1e14_per_cm2": {"Y": 1.81, "Zr": 5.44}, "method": "Learned potentials made this structure. NEP89 quenched the two films, and PET-MAD relaxed them, and then, with every mass set to 25 u, melted the middle of the stack at 5000 K, held it at 3200 K for 4.5 ps, cooled it to 1400 K in 9 ps and then to 100 K, and relaxed it. r²SCAN at 500 eV (PAW, Γ point, dipole correction) then relaxed it for up to 12 steps, towards 0.12 eV/Å. Atoms tagged 0 stayed where the potentials put them, and those tagged 2 moved as one body. The undoped stacks' and crystalline oxides' values were calculated beforehand in the DFT code, with the same PAW files. A threshold shift is the vacuum step of a blank, which is the same stack with a layer of HfO₂, less this stack's.", "check_against_measurements": "This method missed its check: for six elements, differences between mean shifts were 0.32 V off, where 0.25 was allowed and predicting no change gives 0.44. That supports a large change's direction, and not its size. The other quantities are unchecked. Measured with Y alone, in other stacks: −0.14 V for 0.1 nm of its oxide, and −0.22 V for 0.7 nm (Zheng et al., IEEE Transactions on Electron Devices, 2022). No measured shift was compared for Zr.", "limits": "There is no silicon channel, gate metal or fixed charge, and the layer was put at the interface by hand. The potentials have no explicit long-range electrostatics. PET-MAD's energies favour large dipoles more than r²SCAN's do, so it probably exaggerates differences between layers. The slab's free faces can set its gap. The melt's height is fixed by an assumed volume for each oxide, which the added thickness mostly repeats.", "note": "This is one small glass. Its step scatters from glass to glass by 0.6 to 1.2 V, depending on the layer, so only the mean of many is a prediction. A state's shares are as the DFT code divides it among the atoms, and another division would give other shares.", "zero_of_the_shifts": "The blank only adds HfO₂ to HfO₂, which should shift nothing, yet its vacuum step lies 0.26 ± 0.05 V from that of the stack with no layer, for an unknown cause. So the zero of these shifts is unsure by about that much, and those from the blank were mostly more negative than the measured ones. This layer's mean shift is negative from the blank and positive from the stack with no layer, so the calculation doesn't show which way it moves a threshold.", "threshold_shift_of_all_cells_V": {"mean": -0.12, "standard_error": 0.061, "cells": 127, "mean_from_the_stack_with_no_layer": 0.141}, "r2SCAN": {"vacuum_step_hafnia_less_silica_eV": -1.464, "slab_gap_eV": 3.705, "highest_filled_state_shares": {"Si": 0.0, "O": 0.95, "Hf": 0.01, "Zr": 0.04, "Y": 0.0}, "lowest_empty_state_shares": {"Si": 0.0, "O": 0.4, "Hf": 0.6, "Zr": 0.0, "Y": 0.0}, "threshold_shift_V": -0.009, "largest_force_left_eV_per_angstrom": 0.031, "dopants": {"Y": {"effective_coordination_number": 4.71, "oxygen_bond_angstrom": 2.238, "share_of_its_oxygens_on_Si": 0.67, "share_of_its_oxygens_on_Hf": 0.17}, "Zr": {"effective_coordination_number": 5.1, "oxygen_bond_angstrom": 2.061, "share_of_its_oxygens_on_Si": 0.2, "share_of_its_oxygens_on_Hf": 0.64}}, "Si_O_Si_bridges": 44, "oxygens_on_one_Si": 8, "O_O_bonds": 0}, "structure_from_the_learned_potentials": {"cell_angstrom": [10.5, 10.5, 29.0], "elements": "Si Si O O O O O Si O O Si O O O Si O O O Si O O Si Si O O O O Si O O O O Si O Si O Si O Si O O O O O Si O Si Si Si O O Si Si O O O O O O Si O O O O O Si O Si Si O Si O O O O Hf O Hf Hf Hf O O O O O O Hf Hf Hf O O O Hf Hf Hf O O O O O Hf O O O O Hf Hf O O Hf O Hf O O O Hf Hf O O O Hf Hf O O Hf O Hf Hf O Hf O Hf O O O O O O O O O O O O O O O Zr Zr O O O O O O Y O O Zr O O Zr Y Zr O Zr O", "tags": "00011101010000001100100100011011000111101101111110000000010110110001011022212212211211211212211211212222111122221212121212111122212211111111222211111111111111111111111", "positions_angstrom": [[7.484, 8.54, 6.064], [7.099, 0.85, 6.053], [1.597, 6.34, 5.722], [5.544, 0.296, 11.753], [5.461, 4.198, 12.151], [8.276, 0.237, 11.405], [4.735, 9.194, 8.73], [1.346, 8.133, 11.08], [6.748, 2.186, 5.186], [10.5, 1.556, 11.057], [2.865, 2.581, 6.189], [6.34, 3.605, 7.297], [8.898, 7.745, 6.111], [1.711, 3.65, 5.752], [1.023, 4.974, 6.363], [5.766, 0.5, 6.952], [3.636, 4.088, 14.127], [9.259, 3.106, 16.264], [5.43, 6.338, 5.828], [4.28, 2.982, 5.549], [6.78, 2.422, 10.815], [6.027, 9.98, 8.203], [9.657, 0.68, 7.883], [9.982, 2.72, 13.846], [5.428, 6.012, 7.443], [2.886, 7.628, 7.679], [1.308, 4.886, 7.965], [4.717, 3.226, 13.241], [0.96, 6.667, 10.369], [9.919, 5.189, 6.171], [6.704, 0.276, 9.39], [1.44, 3.275, 15.258], [6.574, 5.019, 8.079], [10.076, 2.051, 8.677], [5.82, 3.424, 5.756], [1.872, 2.924, 10.061], [6.838, 0.796, 10.894], [5.662, 2.272, 14.141], [2.92, 3.935, 15.613], [6.456, 7.503, 5.398], [3.702, 1.05, 10.009], [10.273, 4.387, 9.898], [7.07, 8.876, 7.612], [1.757, 7.796, 12.591], [5.83, 3.736, 10.634], [6.581, 4.828, 9.69], [10.315, 3.678, 15.11], [3.981, 0.754, 11.605], [9.752, 0.041, 10.732], [3.097, 2.569, 7.788], [2.08, 8.963, 5.592], [1.762, 10.338, 6.423], [2.645, 7.499, 6.074], [8.332, 1.097, 7.072], [2.472, 10.2, 7.867], [7.482, 9.965, 5.252], [10.321, 6.966, 8.122], [2.489, 8.708, 10.053], [4.007, 6.961, 5.384], [0.474, 5.745, 9.134], [3.58, 7.795, 14.56], [2.395, 1.121, 5.668], [9.529, 10.195, 9.145], [4.458, 3.506, 9.798], [0.201, 0.15, 6.752], [9.241, 6.435, 7.001], [7.943, 5.784, 7.692], [0.262, 2.804, 9.907], [3.154, 8.936, 8.6], [0.133, 9.277, 11.207], [3.283, 2.494, 9.378], [5.884, 4.93, 5.1], [5.627, 4.19, 21.884], [5.63, 7.69, 21.877], [8.155, 0.696, 22.078], [0.331, 7.838, 19.79], [8.152, 7.695, 22.075], [4.371, 0.69, 23.461], [5.679, 0.713, 19.711], [9.62, 4.192, 23.473], [2.901, 7.687, 22.068], [1.637, 9.425, 20.239], [4.32, 9.482, 19.641], [0.38, 0.703, 21.88], [3.236, 0.968, 14.61], [7.737, 4.252, 14.027], [4.372, 4.188, 23.466], [7.958, 2.638, 18.08], [2.876, 9.374, 18.223], [5.661, 2.442, 23.841], [1.596, 7.739, 18.232], [0.376, 4.19, 21.89], [9.621, 7.693, 23.462], [7.829, 5.948, 18.309], [0.272, 3.984, 19.712], [3.221, 2.436, 23.896], [9.681, 9.664, 19.642], [9.742, 2.117, 19.116], [0.412, 9.445, 23.824], [1.548, 4.086, 18.227], [1.789, 9.441, 22.357], [0.378, 7.689, 21.879], [2.905, 0.693, 22.07], [3.222, 9.438, 23.882], [4.101, 7.513, 17.837], [0.464, 0.69, 19.767], [5.442, 4.221, 19.799], [6.245, 6.72, 15.166], [8.471, 5.948, 23.894], [9.624, 0.694, 23.464], [5.631, 0.7, 21.882], [1.785, 2.44, 22.37], [4.09, 6.121, 20.0], [5.66, 9.441, 23.828], [6.651, 4.239, 18.138], [7.037, 5.943, 22.366], [4.867, 1.01, 15.88], [8.152, 4.193, 22.087], [4.013, 4.29, 18.416], [3.222, 5.943, 23.892], [5.357, 7.703, 19.722], [7.039, 9.445, 22.365], [1.823, 0.676, 18.269], [9.029, 9.44, 16.746], [8.111, 9.25, 18.426], [6.861, 2.543, 20.12], [4.369, 7.688, 23.456], [1.784, 5.937, 22.369], [8.473, 9.444, 23.893], [2.765, 5.893, 18.407], [0.411, 5.945, 23.84], [7.037, 2.444, 22.372], [7.342, 0.652, 18.497], [8.554, 6.06, 16.562], [6.776, 9.368, 20.247], [0.667, 0.038, 13.98], [1.249, 5.91, 20.092], [6.694, 5.966, 20.199], [9.048, 4.487, 18.969], [8.375, 0.488, 14.292], [8.473, 2.443, 23.9], [5.66, 5.942, 23.833], [0.413, 2.44, 23.843], [2.901, 4.189, 22.084], [3.372, 9.686, 16.354], [6.653, 7.766, 18.097], [2.72, 5.435, 16.205], [9.549, 9.445, 14.813], [7.826, 2.337, 14.685], [9.081, 7.342, 19.08], [6.808, 2.07, 16.433], [1.594, 2.428, 20.266], [0.976, 8.441, 15.283], [8.925, 7.778, 13.966], [2.854, 10.382, 12.301], [1.566, 6.624, 14.471], [3.753, 2.268, 12.285], [10.331, 5.253, 14.764], [3.072, 2.448, 18.496], [5.84, 9.797, 15.648], [4.346, 2.374, 20.046], [2.486, 9.548, 14.341], [1.457, 1.801, 13.292], [8.078, 6.092, 14.685], [4.558, 0.958, 17.961], [5.023, 8.013, 15.928], [3.669, 2.803, 16.462]]}, "structure_after_r2SCAN": {"cell_angstrom": [10.5, 10.5, 29.0], "elements": "Si Si O O O O O Si O O Si O O O Si O O O Si O O Si Si O O O O Si O O O O Si O Si O Si O Si O O O O O Si O Si Si Si O O Si Si O O O O O O Si O O O O O Si O Si Si O Si O O O O Hf O Hf Hf Hf O O O O O O Hf Hf Hf O O O Hf Hf Hf O O O O O Hf O O O O Hf Hf O O Hf O Hf O O O Hf Hf O O O Hf Hf O O Hf O Hf Hf O Hf O Hf O O O O O O O O O O O O O O O Zr Zr O O O O O O Y O O Zr O O Zr Y Zr O Zr O", "tags": "00011101010000001100100100011011000111101101111110000000010110110001011022212212211211211212211211212222111122221212121212111122212211111111222211111111111111111111111", "positions_angstrom": [[7.484, 8.54, 6.064], [7.099, 0.85, 6.053], [1.597, 6.34, 5.722], [5.586, 0.322, 11.757], [5.515, 4.285, 12.099], [8.299, 0.249, 11.388], [4.735, 9.194, 8.73], [1.362, 8.143, 11.068], [6.748, 2.186, 5.186], [10.512, 1.572, 11.044], [2.865, 2.581, 6.189], [6.34, 3.605, 7.297], [8.898, 7.745, 6.111], [1.711, 3.65, 5.752], [1.023, 4.974, 6.363], [5.766, 0.5, 6.952], [3.717, 4.197, 14.056], [9.408, 3.304, 16.202], [5.43, 6.338, 5.828], [4.28, 2.982, 5.549], [6.796, 2.44, 10.796], [6.027, 9.98, 8.203], [9.657, 0.68, 7.883], [10.119, 2.925, 13.776], [5.428, 6.012, 7.443], [2.886, 7.628, 7.679], [1.308, 4.886, 7.965], [4.788, 3.316, 13.188], [0.969, 6.682, 10.351], [9.919, 5.189, 6.171], [6.709, 0.284, 9.382], [1.556, 3.466, 15.234], [6.574, 5.019, 8.079], [10.076, 2.051, 8.677], [5.82, 3.424, 5.756], [1.886, 2.935, 10.062], [6.868, 0.812, 10.879], [5.773, 2.408, 14.083], [3.044, 4.103, 15.565], [6.456, 7.503, 5.398], [3.735, 1.075, 9.996], [10.283, 4.394, 9.893], [7.07, 8.876, 7.612], [1.814, 7.81, 12.553], [5.856, 3.761, 10.604], [6.618, 4.848, 9.68], [10.446, 3.878, 15.042], [4.039, 0.806, 11.588], [9.779, 0.057, 10.727], [3.097, 2.569, 7.788], [2.08, 8.963, 5.592], [1.762, 10.338, 6.423], [2.645, 7.499, 6.074], [8.332, 1.097, 7.072], [2.472, 10.2, 7.867], [7.482, 9.965, 5.252], [10.321, 6.966, 8.122], [2.503, 8.723, 10.053], [4.007, 6.961, 5.384], [0.477, 5.751, 9.13], [3.708, 8.006, 14.526], [2.395, 1.121, 5.668], [9.545, 10.193, 9.144], [4.479, 3.537, 9.772], [0.201, 0.15, 6.752], [9.241, 6.435, 7.001], [7.943, 5.784, 7.692], [0.271, 2.81, 9.899], [3.154, 8.936, 8.6], [0.163, 9.298, 11.208], [3.301, 2.517, 9.373], [5.884, 4.93, 5.1], [5.894, 4.421, 21.797], [5.896, 7.922, 21.79], [8.421, 0.928, 21.991], [0.574, 8.063, 19.701], [8.418, 7.926, 21.988], [4.637, 0.921, 23.374], [5.928, 0.938, 19.63], [9.887, 4.424, 23.386], [3.167, 7.918, 21.981], [1.892, 9.655, 20.151], [4.577, 9.697, 19.596], [0.646, 0.934, 21.793], [3.343, 1.167, 14.572], [7.869, 4.44, 13.968], [4.638, 4.419, 23.38], [8.184, 2.86, 17.982], [3.116, 9.601, 18.202], [5.927, 2.673, 23.754], [1.839, 7.96, 18.159], [0.643, 4.422, 21.803], [9.887, 7.925, 23.375], [8.081, 6.183, 18.201], [0.507, 4.21, 19.626], [3.488, 2.667, 23.809], [9.947, 9.888, 19.53], [9.984, 2.355, 19.04], [0.679, 9.676, 23.737], [1.788, 4.295, 18.156], [2.055, 9.672, 22.27], [0.645, 7.92, 21.792], [3.171, 0.925, 21.984], [3.488, 9.669, 23.795], [4.336, 7.732, 17.787], [0.697, 0.927, 19.678], [5.701, 4.452, 19.712], [6.395, 6.937, 15.057], [8.737, 6.18, 23.808], [9.89, 0.926, 23.378], [5.898, 0.932, 21.795], [2.051, 2.672, 22.283], [4.347, 6.332, 19.936], [5.927, 9.673, 23.742], [6.894, 4.471, 18.052], [7.303, 6.174, 22.279], [5.006, 1.188, 15.825], [8.419, 4.425, 22.0], [4.262, 4.506, 18.338], [3.489, 6.174, 23.806], [5.618, 7.919, 19.643], [7.306, 9.676, 22.278], [2.052, 0.901, 18.195], [9.217, 9.679, 16.66], [8.347, 9.472, 18.352], [7.121, 2.777, 20.043], [4.636, 7.919, 23.369], [2.051, 6.169, 22.282], [8.74, 9.675, 23.806], [3.015, 6.104, 18.353], [0.678, 6.176, 23.754], [7.303, 2.676, 22.285], [7.582, 0.878, 18.426], [8.734, 6.333, 16.433], [7.036, 9.59, 20.166], [0.789, 0.236, 13.929], [1.51, 6.132, 20.012], [6.957, 6.202, 20.109], [9.314, 4.727, 18.835], [8.514, 0.697, 14.21], [8.739, 2.674, 23.813], [5.927, 6.173, 23.746], [0.679, 2.671, 23.756], [3.168, 4.421, 21.997], [3.568, 9.903, 16.313], [6.887, 7.996, 18.003], [2.912, 5.614, 16.143], [9.686, 9.648, 14.721], [7.943, 2.533, 14.609], [9.328, 7.575, 18.979], [6.963, 2.273, 16.371], [1.852, 2.655, 20.182], [1.105, 8.644, 15.247], [9.073, 7.988, 13.85], [2.92, 10.448, 12.3], [1.703, 6.81, 14.472], [3.845, 2.34, 12.233], [10.463, 5.443, 14.684], [3.303, 2.672, 18.456], [6.004, 10.008, 15.54], [4.609, 2.605, 19.981], [2.609, 9.748, 14.339], [1.563, 1.984, 13.235], [8.225, 6.307, 14.56], [4.761, 1.151, 17.915], [5.198, 8.227, 15.846], [3.808, 2.986, 16.414]]}, "run_times": ["melt and quench of 2 cells with the learned potential PET-MAD, 64 runs (167 atoms): 2,131 to 6,857 s each on 4 vCPUs (AMD EPYC, Intel Xeon).", "r²SCAN relaxation, 127 runs (167 atoms): 118 to 1,053 s each on 16 vCPUs (AMD EPYC, Intel Xeon).", "HSE06 single point, 4 runs (167 atoms): 379 to 1,100 s each on 16 vCPUs (AMD EPYC)."]}